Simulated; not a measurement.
{"formula": "C26H32N6NiO8", "space_group": "P-1", "property": "refractive index and optical absorption", "method": {"name": "r²SCAN+rVV10 by independent particles, moved to HSE06's gap, without excitons, local fields, phonons or spin–orbit coupling", "program": "dft", "known_error": "We have no test on magnets, and in our tests on 54 other crystals with direct gaps over 1.2 eV, it missed the refractive index measured below the gap by 3% on average."}, "notes": ["In a magnet one shift for all transitions is crude, and those within an ion's own shell, which colour many such crystals, are missing.", "The onsets share the error of HSE06's gap. In our tests on 44 magnetic insulators of 3d metals, HSE06 missed the measured gap, mostly an edge of absorption, by 0.7 eV on average, and was usually too wide.", "Coordinates of k are in the reciprocal axes of the conventional cell.", "The remaining notes are on the crystal's structure and ground state.", "Without a U, the gap in r²SCAN+rVV10 of a compound with moments on an open d shell can be several times too narrow.", "r²SCAN+rVV10 can choose the wrong magnetic order, or give one to a crystal that really has none."], "caution": "The crystal's structure or ground state is in some doubt; see the notes after the results.", "structure": {"cell": {"a": 5.681, "b": 9.339, "c": 13.07, "alpha": 106.58, "beta": 97.36, "gamma": 105.66}, "sites": [["N", "2i", 0.1075, 0.8105, 0.0221], ["N", "2i", 0.133, 0.2914, 0.3225], ["N", "2i", 0.2701, 0.036, 0.8213], ["H", "2i", 0.0499, 0.7456, 0.6738], ["H", "2i", 0.0438, 0.8022, 0.0904], ["H", "2i", 0.0014, 0.1214, 0.45], ["H", "2i", 0.0423, 0.7971, 0.3624], ["H", "2i", 0.0859, 0.6107, 0.4756], ["H", "2i", 0.1796, 0.4032, 0.3201], ["H", "2i", 0.1977, 0.192, 0.2036], ["H", "2i", 0.2507, 0.452, 0.7364], ["H", "2i", 0.2982, 0.8564, 0.0422], ["H", "2i", 0.3054, 0.8743, 0.3136], ["H", "2i", 0.29, 0.0923, 0.5971], ["H", "2i", 0.3382, 0.4139, 0.0343], ["H", "2i", 0.3844, 0.7065, 0.8881], ["H", "2i", 0.3782, 0.0933, 0.1708], ["H", "2i", 0.3725, 0.578, 0.6202], ["H", "2i", 0.4738, 0.666, 0.1885], ["Ni", "1a", 0, 0, 0], ["C", "2i", 0.0309, 0.6628, 0.9362], ["C", "2i", 0.1195, 0.4821, 0.7855], ["C", "2i", 0.1218, 0.6245, 0.2384], ["C", "2i", 0.196, 0.625, 0.8713], ["C", "2i", 0.2072, 0.7741, 0.3362], ["C", "2i", 0.21, 0.4432, 0.0853], ["C", "2i", 0.2018, 0.1798, 0.4666], ["C", "2i", 0.2847, 0.5848, 0.1718], ["C", "2i", 0.2866, 0.6697, 0.4916], ["C", "2i", 0.2952, 0.2743, 0.4061], ["C", "2i", 0.3788, 0.7615, 0.4288], ["C", "2i", 0.3635, 0.1632, 0.5484], ["C", "2i", 0.4464, 0.6518, 0.5733], ["O", "2i", 0.1202, 0.0942, 0.7864], ["O", "2i", 0.2609, 0.1384, 0.1402], ["O", "2i", 0.298, 0.0341, 0.9197], ["O", "2i", 0.4018, 0.9783, 0.7625]], "relaxed_in": "r²SCAN+rVV10", "starting_structure": "a measured one from the Crystallography Open Database"}, "values": {"refractive_index_at_long_wavelengths": 1.78, "electronic_permittivity": 3.17, "refractive_index_at_589_nm": 1.83, "refractive_index_at_589_nm_by_polarisation": {"at 4° from b": 1.77, "at 16° from c": 1.84, "nearly perpendicular to the bc plane": 1.87}, "birefringence_at_long_wavelengths": 0.095, "birefringence_at_589_nm": 0.101, "abbe_number": 24, "onset_of_direct_absorption_at_1_per_μm_eV": 3.69, "onset_above_band_gap_eV": 0.19, "onset_of_direct_absorption_at_10_per_μm_eV": 4.83, "direct_absorption_at_589_nm_per_μm": 0, "efficiency_of_an_ideal_solar_cell_0.5_μm_thick_by_direct_absorption_percent": 0.5}, "ground_state": {"method": "r²SCAN+rVV10", "program": "dft", "energy_above_hull_meV_per_atom": 246, "magnetic_order": "ferromagnetic", "kind_of_order_is_decided_in_this_method": false}, "notes_on_the_results": {"notes": ["Every transition is moved up by 1.11 eV, which makes the least direct gap 3.60 eV, as in HSE06. The band gap in HSE06 is 3.50 eV, and without a phonon or the flip of a spin nothing is absorbed between the two.", "The transition across r²SCAN+rVV10's least direct gap, at the zone-boundary point k = (0.5, 0, 0), is forbidden or nearly so: its Kane energy 2|p|²/m is under 0.01 eV. The first transition at that point whose mean Kane energy is 1 eV or more lies 1.35 eV higher.", "Some polarisation reaches 1 per μm at 3.65 eV, and at 4.50 eV all of them do, a spread of 0.85 eV. The first polarisation lies at 36° from b and the last at 30° from a, 51° apart. In between, the strongest absorption falls back to 1.1 per μm, at 3.97 eV.", "Up to 11 eV, the mean ε₂, smoothed by 0.1 eV, has peaks of 3.2 at 5.5 eV and 4.9 at 6.6 eV.", "The remaining notes are on the crystal's structure and ground state.", "Its volume ends 6% smaller than in the measured structure from which it began. The calculation leaves out thermal and zero-point expansion.", "The magnetic order is undecided, since the lowest states are too close to rank with confidence.", "The gap depends on the order: in r²SCAN+rVV10 and on the same k-points, another state, with opposed spins and no net moment, has a gap that is 0.11 eV wider."]}, "run_times": {"this_property": ["HSE06 single point with band energies (73 atoms, 18 k-points, bands at 7 k-points, spin-polarised): 2.8 min on 32 vCPUs (Intel Xeon).", "r²SCAN+rVV10 single point with independent-particle optics (73 atoms, 80 k-points, 40-point k-mesh for the optics, 284 bands, k·p interpolation between the k-points, spin-polarised): 3.8 min on 16 vCPUs (Intel Xeon).", "r²SCAN+rVV10 single point with independent-particle optics (73 atoms, 80 k-points, 1 k-point for the optics, 97 empty bands, spin-polarised): 4.4 min on 16 vCPUs (Intel Xeon).", "Together these used 3.6 vCPU-hours."]}}